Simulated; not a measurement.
{"material": "amorphous Si₀.₈P₀.₂O₂.₁ on GaAs", "family": "amorphous insulators on silicon, germanium and other cubic channels", "design": {"channel": "GaAs", "host": "Si", "guest": "P", "share": 0.2, "nitrogen": 0}, "what": "one periodic stack of amorphous Si₀.₈P₀.₂O₂.₁ and GaAs(001), with two interfaces", "formula": "Ga48As40O117P10Si40", "method": "A stack is periodic, with two abrupt interfaces on GaAs(001), and has no native oxide, interlayer, hydrogen or fixed charge. Both of the channel's faces end in Ga. The insulator has just enough extra anions to take the electrons of the faces' cut bonds. The insulator was melted and quenched between the faces by the learned potential PET-MAD, with every mass set to 25 u, under restraints that keep the channel whole, its back bonds free of anions, the anions apart and the film unpolarised. Then r²SCAN relaxed it for up to about eight steps at one k-point, with the channel's inner planes held, and lined up the two sides by the potentials at their atoms. The insulator's edges are medians over 6 cells of the glass alone, which PET-MAD quenched and r²SCAN relaxed. They are from PBE0 with 1/ε∞ of exact exchange, in one snapshot of PET-MAD's zero-point and 300 K vibrations. The channel's edges are HSE06's at r²SCAN's lattice, with the valence edge raised as spin–orbit coupling raises r²SCAN's. The code is our DFT code, but for the channel's lattice and spin–orbit shift and the glass's ε∞, which are VASP's.", "check_against_measurements": {"summary": "This method failed its check, against internal photoemission from one group on 12 channels and photoemission from seven groups on silicon. Between channels, a change in the insulator's conduction edge over the channel's valence edge was 0.68 eV off (root mean square), where 0.5 was allowed and predicting no change gives 0.70. A change of insulator was 0.69 eV off for electrons, against 0.64, and 0.87 for holes, against 0.92. Without silica, both were about twice as far off as predicting no change. Against internal photoemission, the conduction edges of insulators other than silica lay 0.5 eV too low on silicon, on average, and 0.5 eV too high on germanium. Barriers for holes were 0.7 eV too high on average, and Al₂O₃'s and HfO₂'s on silicon 0.9 to 2.3 eV too high. Nine of the alloy channels weren't compared, SiGe among them. The channel's gap, which the barrier for electrons subtracts, is unchecked, as are the density, the permittivity and the bonds.", "properties": {}}, "caveats": ["The potential feels no long-range field, and it sets where the ions near the interface end up, and so the interface's dipole. Melting eight pairs again in r²SCAN moved their mean barriers by up to 0.7 eV, and the standard errors leave that out.", "A stack has a gap if r²SCAN gives it over 0.3 eV at its one k-point. The others are averaged in, and the mean is unsound if they are the majority.", "By our own rule, a cell is partly crystallised if its cations' strongest Bragg peak is over half a perfect crystal's. Glassy ones have 0.15 to 0.4 of it, and some lie between.", "The hybrid's gaps of these glasses can miss those of real films by about 2 eV either way. Silica's is 9.9 eV against a measured 8.9 (Afanas'ev and Stesmans, 2000)."], "this_stack": {"electron_barrier_ev": 3.123, "hole_barrier_ev": 4.87, "r2scan_gap_at_one_k_point_ev": 1.695}, "mean_of_all_stacks": {"electron_barrier_ev": 3.661, "hole_barrier_ev": 4.335, "percent_with_a_gap": 50.0}, "partly_crystallised": false, "strongest_bragg_peak_of_the_cations": 0.174, "mean_atom_of_the_channel_faces": {"bonds_to_insulator_anions": 2.0, "bonds_to_insulator_cations": 0.0, "bonds_along_the_face": 0.0, "share_with_under_four_bonds": 0.125}, "largest_force_left_ev_angstrom": 0.121, "quench_ps": 13.8, "structure_from_learned_potential": {"lattice_angstrom": [[11.336, 0.0, 0.0], [0.0, 11.336, 0.0], [0.0, 0.0, 33.478]], "sites_fractional": [["Ga", 0.9897, 0.0008, 0.4173], ["Ga", 0.2306, 0.2507, 0.4203], ["Ga", 0.0195, 0.4883, 0.4179], ["Ga", 0.2018, 0.7143, 0.4322], ["Ga", 0.5266, 0.0309, 0.4247], ["Ga", 0.7908, 0.3237, 0.4392], ["Ga", 0.49, 0.5332, 0.4185], ["Ga", 0.7765, 0.764, 0.4234], ["As", 0.1315, 0.3721, 0.3725], ["As", 0.3799, 0.1329, 0.3834], ["As", 0.1308, 0.8739, 0.3822], ["As", 0.3556, 0.6403, 0.3776], ["As", 0.631, 0.388, 0.388], ["As", 0.8626, 0.1458, 0.3872], ["As", 0.637, 0.8849, 0.3832], ["As", 0.8898, 0.6291, 0.381], ["Ga", 0.9939, 0.2448, 0.3384], ["Ga", 0.2553, 0.0028, 0.3399], ["Ga", 0.0056, 0.7558, 0.338], ["Ga", 0.2562, 0.5047, 0.3354], ["Ga", 0.5083, 0.2572, 0.3415], ["Ga", 0.7554, 0.0082, 0.3401], ["Ga", 0.5018, 0.7569, 0.3403], ["Ga", 0.753, 0.5037, 0.3407], ["As", 0.125, 0.125, 0.2963], ["As", 0.375, 0.375, 0.2963], ["As", 0.125, 0.625, 0.2963], ["As", 0.375, 0.875, 0.2963], ["As", 0.625, 0.125, 0.2963], ["As", 0.875, 0.375, 0.2963], ["As", 0.625, 0.625, 0.2963], ["As", 0.875, 0.875, 0.2963], ["Ga", 0.0, 0.0, 0.254], ["Ga", 0.25, 0.25, 0.254], ["Ga", 0.0, 0.5, 0.254], ["Ga", 0.25, 0.75, 0.254], ["Ga", 0.5, 0.0, 0.254], ["Ga", 0.75, 0.25, 0.254], ["Ga", 0.5, 0.5, 0.254], ["Ga", 0.75, 0.75, 0.254], ["As", 0.125, 0.375, 0.2116], ["As", 0.375, 0.125, 0.2116], ["As", 0.125, 0.875, 0.2116], ["As", 0.375, 0.625, 0.2116], ["As", 0.625, 0.375, 0.2116], ["As", 0.875, 0.125, 0.2116], ["As", 0.625, 0.875, 0.2116], ["As", 0.875, 0.625, 0.2116], ["Ga", 0.0, 0.25, 0.1693], ["Ga", 0.25, 0.0, 0.1693], ["Ga", 0.0, 0.75, 0.1693], ["Ga", 0.25, 0.5, 0.1693], ["Ga", 0.5, 0.25, 0.1693], ["Ga", 0.75, 0.0, 0.1693], ["Ga", 0.5, 0.75, 0.1693], ["Ga", 0.75, 0.5, 0.1693], ["As", 0.125, 0.125, 0.127], ["As", 0.375, 0.375, 0.127], ["As", 0.125, 0.625, 0.127], ["As", 0.375, 0.875, 0.127], ["As", 0.625, 0.125, 0.127], ["As", 0.875, 0.375, 0.127], ["As", 0.625, 0.625, 0.127], ["As", 0.875, 0.875, 0.127], ["Ga", 0.9988, 0.0044, 0.0842], ["Ga", 0.2525, 0.2502, 0.0858], ["Ga", 0.0043, 0.4937, 0.0886], ["Ga", 0.2564, 0.7464, 0.0822], ["Ga", 0.5066, 0.9972, 0.0843], ["Ga", 0.7467, 0.2591, 0.0845], ["Ga", 0.5008, 0.4992, 0.0857], ["Ga", 0.7605, 0.7419, 0.0861], ["As", 0.1335, 0.3819, 0.0471], ["As", 0.3773, 0.1265, 0.0424], ["As", 0.1098, 0.8638, 0.0424], ["As", 0.3915, 0.6222, 0.0372], ["As", 0.6024, 0.3621, 0.0455], ["As", 0.8895, 0.1463, 0.0406], ["As", 0.6456, 0.8734, 0.0431], ["As", 0.8805, 0.6055, 0.0463], ["Ga", 0.0209, 0.28, 0.9968], ["Ga", 0.2622, 0.973, 0.012], ["Ga", 0.0108, 0.7089, 0.0007], ["Ga", 0.2283, 0.5171, 0.0003], ["Ga", 0.4552, 0.1752, 0.9766], ["Ga", 0.7729, 0.005, 0.0044], ["Ga", 0.561, 0.7186, 0.0002], ["Ga", 0.7347, 0.4882, 0.0093], ["Si", 0.9839, 0.84, 0.4805], ["O", 0.76, 0.6898, 0.4721], ["Si", 0.414, 0.5668, 0.8523], ["O", 0.4297, 0.6123, 0.8068], ["O", 0.8294, 0.5707, 0.611], ["O", 0.4382, 0.6859, 0.8786], ["O", 0.7578, 0.6497, 0.7822], ["O", 0.6304, 0.6677, 0.5995], ["Si", 0.6608, 0.3976, 0.514], ["Si", 0.0241, 0.7951, 0.5654], ["O", 0.4417, 0.5118, 0.5601], ["P", 0.4652, 0.1726, 0.7644], ["Si", 0.8101, 0.1417, 0.6354], ["Si", 0.7299, 0.8498, 0.8712], ["Si", 0.7673, 0.5202, 0.8005], ["O", 0.3086, 0.9929, 0.5743], ["O", 0.7497, 0.7555, 0.9068], ["Si", 0.6195, 0.0482, 0.5805], ["Si", 0.3737, 0.8104, 0.6535], ["Si", 0.1149, 0.7177, 0.7729], ["O", 0.0877, 0.7079, 0.726], ["O", 0.4788, 0.9155, 0.4604], ["Si", 0.2379, 0.0341, 0.6689], ["O", 0.9014, 0.3684, 0.8874], ["O", 0.1769, 0.5437, 0.4475], ["O", 0.5156, 0.1081, 0.6103], ["O", 0.9524, 0.1987, 0.7399], ["O", 0.1868, 0.086, 0.7104], ["Si", 0.0377, 0.4661, 0.7962], ["O", 0.4997, 0.4519, 0.858], ["O", 0.606, 0.8193, 0.8496], ["O", 0.0323, 0.3306, 0.6778], ["Si", 0.972, 0.5711, 0.6129], ["Si", 0.9897, 0.7108, 0.6914], ["O", 0.9434, 0.8163, 0.5259], ["O", 0.2722, 0.3996, 0.9626], ["O", 0.4528, 0.5211, 0.6658], ["O", 0.34, 0.1989, 0.9383], ["O", 0.7462, 0.0926, 0.5959], ["O", 0.155, 0.8439, 0.5577], ["O", 0.605, 0.9064, 0.5864], ["Si", 0.4001, 0.9283, 0.7876], ["O", 0.2007, 0.3159, 0.8976], ["O", 0.3887, 0.87, 0.5246], ["O", 0.8628, 0.1448, 0.8832], ["Si", 0.5416, 0.4111, 0.6588], ["O", 0.1204, 0.1413, 0.7865], ["O", 0.841, 0.8507, 0.8403], ["O", 0.0745, 0.7437, 0.4656], ["Si", 0.3049, 0.1098, 0.5481], ["O", 0.9238, 0.0262, 0.7964], ["O", 0.8215, 0.0346, 0.9546], ["O", 0.0879, 0.5976, 0.7961], ["Si", 0.9954, 0.9409, 0.642], ["Si", 0.7804, 0.7292, 0.7439], ["Si", 0.851, 0.2673, 0.8582], ["O", 0.8671, 0.6686, 0.7122], ["O", 0.931, 0.3937, 0.4468], ["Si", 0.6289, 0.7982, 0.6154], ["O", 0.0104, 0.4321, 0.6111], ["O", 0.904, 0.0473, 0.6518], ["Si", 0.6453, 0.1233, 0.7084], ["Si", 0.2992, 0.8337, 0.5629], ["O", 0.6569, 0.7532, 0.7209], ["O", 0.7544, 0.3576, 0.9722], ["O", 0.5251, 0.816, 0.6576], ["O", 0.1804, 0.1196, 0.5236], ["O", 0.7063, 0.5317, 0.844], ["O", 0.3342, 0.9139, 0.9696], ["O", 0.2661, 0.9622, 0.4712], ["Si", 0.5367, 0.1719, 0.5049], ["Si", 0.8002, 0.6826, 0.9444], ["Si", 0.7088, 0.3497, 0.7327], ["O", 0.9813, 0.8472, 0.678], ["O", 0.5715, 0.6615, 0.439], ["O", 0.3869, 0.876, 0.8317], ["Si", 0.9675, 0.3303, 0.7209], ["O", 0.5223, 0.2689, 0.7855], ["Si", 0.9776, 0.1524, 0.785], ["P", 0.3683, 0.8713, 0.4799], ["P", 0.2681, 0.4691, 0.4745], ["O", 0.9815, 0.3963, 0.9625], ["O", 0.0189, 0.6572, 0.5782], ["O", 0.3208, 0.693, 0.6736], ["O", 0.3282, 0.1352, 0.6507], ["O", 0.1305, 0.9888, 0.6423], ["O", 0.7121, 0.3034, 0.8489], ["O", 0.6347, 0.5057, 0.483], ["O", 0.577, 0.7028, 0.5157], ["Si", 0.1597, 0.055, 0.4813], ["O", 0.2553, 0.7322, 0.7758], ["O", 0.6962, 0.4291, 0.7723], ["Si", 0.2219, 0.0964, 0.757], ["O", 0.247, 0.4984, 0.5184], ["Si", 0.956, 0.4581, 0.9205], ["O", 0.5501, 0.3071, 0.5209], ["O", 0.0944, 0.2239, 0.6151], ["O", 0.9659, 0.8768, 0.6005], ["O", 0.2408, 0.3381, 0.4673], ["O", 0.5327, 0.039, 0.9644], ["O", 0.2726, 0.9714, 0.7719], ["O", 0.0164, 0.6225, 0.6555], ["Si", 0.1704, 0.439, 0.8724], ["O", 0.3408, 0.2176, 0.5817], ["O", 0.865, 0.5653, 0.9283], ["O", 0.4557, 0.819, 0.7622], ["O", 0.0453, 0.4038, 0.7529], ["O", 0.6928, 0.6278, 0.9761], ["P", 0.3515, 0.5698, 0.693], ["O", 0.1353, 0.1343, 0.4424], ["O", 0.1312, 0.6266, 0.9805], ["O", 0.4, 0.134, 0.513], ["O", 0.1386, 0.2149, 0.9634], ["O", 0.7544, 0.3127, 0.492], ["O", 0.8367, 0.3844, 0.7142], ["O", 0.683, 0.1985, 0.9247], ["O", 0.7038, 0.4657, 0.5545], ["O", 0.3296, 0.1916, 0.7607], ["O", 0.5386, 0.804, 0.9565], ["O", 0.6081, 0.0841, 0.5354], ["O", 0.4486, 0.9188, 0.9007], ["O", 0.9002, 0.4789, 0.8082], ["O", 0.9242, 0.2447, 0.8173], ["Si", 0.4632, 0.9211, 0.9486], ["O", 0.4841, 0.0468, 0.7848], ["O", 0.8905, 0.7658, 0.9689], ["O", 0.6486, 0.9798, 0.7087], ["Si", 0.7704, 0.0847, 0.9137], ["Si", 0.6428, 0.8532, 0.6881], ["O", 0.3601, 0.8098, 0.6072], ["O", 0.2398, 0.5239, 0.5947], ["O", 0.0382, 0.8207, 0.7951], ["O", 0.5366, 0.3106, 0.9629], ["O", 0.3062, 0.6895, 0.5496], ["O", 0.5759, 0.1462, 0.4596], ["O", 0.5052, 0.149, 0.7192], ["P", 0.4103, 0.1916, 0.6197], ["O", 0.6026, 0.3759, 0.701], ["O", 0.7124, 0.2059, 0.7406], ["O", 0.2524, 0.493, 0.7013], ["O", 0.2853, 0.5183, 0.8647], ["O", 0.6996, 0.1624, 0.666], ["P", 0.0117, 0.3094, 0.6314], ["O", 0.6512, 0.4176, 0.9118], ["O", 0.8864, 0.8748, 0.4456], ["P", 0.2366, 0.2845, 0.9415], ["O", 0.4223, 0.6106, 0.7312], ["P", 0.3189, 0.5564, 0.5612], ["O", 0.707, 0.9803, 0.8898], ["Si", 0.3898, 0.6917, 0.7695], ["Si", 0.6985, 0.538, 0.5955], ["Si", 0.471, 0.8221, 0.8664], ["O", 0.728, 0.8353, 0.6491], ["P", 0.6574, 0.3198, 0.9437], ["O", 0.0759, 0.5089, 0.8996], ["P", 0.6316, 0.647, 0.481], ["O", 0.326, 0.923, 0.6778], ["O", 0.0378, 0.9783, 0.4798], ["Si", 0.9104, 0.8856, 0.7993], ["O", 0.64, 0.4499, 0.6281], ["O", 0.3942, 0.4941, 0.4619], ["Si", 0.638, 0.4208, 0.8629], ["O", 0.1132, 0.398, 0.8303], ["O", 0.8317, 0.8521, 0.7604], ["O", 0.462, 0.3012, 0.6399], ["O", 0.3273, 0.7529, 0.4647], ["O", 0.8763, 0.2679, 0.6292]]}, "structure_after_r2scan": {"lattice_angstrom": [[11.336, 0.0, 0.0], [0.0, 11.336, 0.0], [0.0, 0.0, 33.478]], "sites_fractional": [["Ga", 0.9785, 0.998, 0.4141], ["Ga", 0.2238, 0.2485, 0.419], ["Ga", 0.0137, 0.4874, 0.4175], ["Ga", 0.1915, 0.7119, 0.4289], ["Ga", 0.5161, 0.0273, 0.4225], ["Ga", 0.7811, 0.3246, 0.4381], ["Ga", 0.4815, 0.5343, 0.4199], ["Ga", 0.7692, 0.7587, 0.4192], ["As", 0.1259, 0.3714, 0.3718], ["As", 0.3737, 0.133, 0.382], ["As", 0.1244, 0.8753, 0.3809], ["As", 0.3502, 0.6386, 0.3772], ["As", 0.6242, 0.3911, 0.3884], ["As", 0.8544, 0.1452, 0.3858], ["As", 0.6294, 0.8825, 0.3821], ["As", 0.8875, 0.6263, 0.3792], ["Ga", 0.9907, 0.2419, 0.338], ["Ga", 0.2522, 0.0018, 0.3392], ["Ga", 0.0038, 0.754, 0.337], ["Ga", 0.2531, 0.5015, 0.3352], ["Ga", 0.5064, 0.2577, 0.3414], ["Ga", 0.7522, 0.0051, 0.3393], ["Ga", 0.4981, 0.7539, 0.3398], ["Ga", 0.7501, 0.5012, 0.3403], ["As", 0.125, 0.125, 0.2963], ["As", 0.375, 0.375, 0.2963], ["As", 0.125, 0.625, 0.2963], ["As", 0.375, 0.875, 0.2963], ["As", 0.625, 0.125, 0.2963], ["As", 0.875, 0.375, 0.2963], ["As", 0.625, 0.625, 0.2963], ["As", 0.875, 0.875, 0.2963], ["Ga", 0.0, 0.0, 0.254], ["Ga", 0.25, 0.25, 0.254], ["Ga", 0.0, 0.5, 0.254], ["Ga", 0.25, 0.75, 0.254], ["Ga", 0.5, 0.0, 0.254], ["Ga", 0.75, 0.25, 0.254], ["Ga", 0.5, 0.5, 0.254], ["Ga", 0.75, 0.75, 0.254], ["As", 0.125, 0.375, 0.2116], ["As", 0.375, 0.125, 0.2116], ["As", 0.125, 0.875, 0.2116], ["As", 0.375, 0.625, 0.2116], ["As", 0.625, 0.375, 0.2116], ["As", 0.875, 0.125, 0.2116], ["As", 0.625, 0.875, 0.2116], ["As", 0.875, 0.625, 0.2116], ["Ga", 0.0, 0.25, 0.1693], ["Ga", 0.25, 0.0, 0.1693], ["Ga", 0.0, 0.75, 0.1693], ["Ga", 0.25, 0.5, 0.1693], ["Ga", 0.5, 0.25, 0.1693], ["Ga", 0.75, 0.0, 0.1693], ["Ga", 0.5, 0.75, 0.1693], ["Ga", 0.75, 0.5, 0.1693], ["As", 0.125, 0.125, 0.127], ["As", 0.375, 0.375, 0.127], ["As", 0.125, 0.625, 0.127], ["As", 0.375, 0.875, 0.127], ["As", 0.625, 0.125, 0.127], ["As", 0.875, 0.375, 0.127], ["As", 0.625, 0.625, 0.127], ["As", 0.875, 0.875, 0.127], ["Ga", 0.9978, 0.0041, 0.0843], ["Ga", 0.2516, 0.25, 0.0848], ["Ga", 0.003, 0.4947, 0.0876], ["Ga", 0.2537, 0.7467, 0.0823], ["Ga", 0.5043, 0.9972, 0.0836], ["Ga", 0.7444, 0.2601, 0.0845], ["Ga", 0.4983, 0.501, 0.0857], ["Ga", 0.7582, 0.743, 0.0854], ["As", 0.1311, 0.3813, 0.0451], ["As", 0.3703, 0.1204, 0.04], ["As", 0.1007, 0.8579, 0.0421], ["As", 0.3839, 0.6202, 0.0366], ["As", 0.5951, 0.3583, 0.0461], ["As", 0.8877, 0.1466, 0.0396], ["As", 0.6401, 0.8715, 0.0413], ["As", 0.8736, 0.6027, 0.0449], ["Ga", 0.0141, 0.2808, 0.9953], ["Ga", 0.2487, 0.9681, 0.0107], ["Ga", 0.0028, 0.7045, 0.9986], ["Ga", 0.2218, 0.517, 0.9975], ["Ga", 0.4338, 0.1615, 0.9719], ["Ga", 0.7719, 0.002, 0.005], ["Ga", 0.5486, 0.7187, 0.9992], ["Ga", 0.7231, 0.486, 0.0091], ["Si", 0.9702, 0.8356, 0.4766], ["O", 0.7578, 0.6742, 0.4664], ["Si", 0.3949, 0.5459, 0.8486], ["O", 0.4136, 0.5864, 0.8023], ["O", 0.8028, 0.563, 0.6119], ["O", 0.4264, 0.6637, 0.8742], ["O", 0.7248, 0.6281, 0.7785], ["O", 0.6021, 0.6548, 0.5986], ["Si", 0.6473, 0.3913, 0.5125], ["Si", 0.0033, 0.7846, 0.5619], ["O", 0.4168, 0.4991, 0.563], ["P", 0.4398, 0.1418, 0.7608], ["Si", 0.7845, 0.1324, 0.6316], ["Si", 0.7102, 0.8423, 0.8711], ["Si", 0.7305, 0.501, 0.7987], ["O", 0.2821, 0.9865, 0.5698], ["O", 0.7306, 0.7497, 0.9067], ["Si", 0.5921, 0.0372, 0.5778], ["Si", 0.3523, 0.801, 0.6512], ["Si", 0.0825, 0.7114, 0.7711], ["O", 0.0741, 0.713, 0.7228], ["O", 0.463, 0.9121, 0.4573], ["Si", 0.2119, 0.02, 0.6666], ["O", 0.881, 0.3587, 0.8861], ["O", 0.1682, 0.5403, 0.4463], ["O", 0.487, 0.094, 0.6081], ["O", 0.9258, 0.1908, 0.7389], ["O", 0.1567, 0.0665, 0.7082], ["Si", 0.9988, 0.4594, 0.793], ["O", 0.4734, 0.4267, 0.8558], ["O", 0.5892, 0.809, 0.8481], ["O", 0.9966, 0.3216, 0.6758], ["Si", 0.9461, 0.5652, 0.6113], ["Si", 0.97, 0.7061, 0.6898], ["O", 0.9276, 0.8107, 0.5216], ["O", 0.2572, 0.4037, 0.9564], ["O", 0.4231, 0.5066, 0.6631], ["O", 0.3276, 0.2035, 0.9321], ["O", 0.7189, 0.0826, 0.5927], ["O", 0.1373, 0.8257, 0.5551], ["O", 0.5787, 0.8953, 0.5833], ["Si", 0.3708, 0.8964, 0.7819], ["O", 0.1774, 0.3129, 0.8935], ["O", 0.3765, 0.8678, 0.5225], ["O", 0.8461, 0.133, 0.8826], ["Si", 0.5137, 0.3984, 0.6568], ["O", 0.0929, 0.1186, 0.7841], ["O", 0.8213, 0.8419, 0.8398], ["O", 0.0599, 0.7393, 0.4611], ["Si", 0.2808, 0.1062, 0.5449], ["O", 0.8869, 0.0177, 0.7926], ["O", 0.8095, 0.0213, 0.9535], ["O", 0.0189, 0.5986, 0.7898], ["Si", 0.9702, 0.931, 0.6386], ["Si", 0.7578, 0.7121, 0.7425], ["Si", 0.8313, 0.2551, 0.858], ["O", 0.8538, 0.6564, 0.7128], ["O", 0.9222, 0.3913, 0.4448], ["Si", 0.6041, 0.7872, 0.612], ["O", 0.9837, 0.4257, 0.6096], ["O", 0.8805, 0.0393, 0.6472], ["Si", 0.6223, 0.1081, 0.7051], ["Si", 0.2823, 0.8276, 0.5597], ["O", 0.6395, 0.7367, 0.7162], ["O", 0.741, 0.3553, 0.9704], ["O", 0.5035, 0.8058, 0.6551], ["O", 0.1574, 0.1188, 0.5205], ["O", 0.6741, 0.516, 0.8425], ["O", 0.3051, 0.9115, 0.9651], ["O", 0.252, 0.9614, 0.4697], ["Si", 0.515, 0.1685, 0.5027], ["Si", 0.7861, 0.6764, 0.9435], ["Si", 0.6758, 0.3345, 0.7314], ["O", 0.9501, 0.8406, 0.6753], ["O", 0.5549, 0.6647, 0.4425], ["O", 0.3709, 0.8458, 0.8261], ["Si", 0.9359, 0.3219, 0.7195], ["O", 0.4981, 0.2321, 0.7843], ["Si", 0.951, 0.1402, 0.7835], ["P", 0.3536, 0.8698, 0.4778], ["P", 0.2562, 0.465, 0.4738], ["O", 0.9697, 0.3938, 0.96], ["O", 0.986, 0.6476, 0.5746], ["O", 0.3003, 0.683, 0.6706], ["O", 0.2995, 0.1229, 0.6483], ["O", 0.1067, 0.9753, 0.639], ["O", 0.6915, 0.2882, 0.8483], ["O", 0.6232, 0.5022, 0.4823], ["O", 0.5961, 0.7017, 0.5181], ["Si", 0.1435, 0.0532, 0.4781], ["O", 0.2203, 0.6954, 0.7812], ["O", 0.6554, 0.4103, 0.7713], ["Si", 0.1934, 0.0714, 0.7548], ["O", 0.2316, 0.4953, 0.5175], ["Si", 0.9359, 0.4522, 0.9184], ["O", 0.535, 0.3027, 0.5184], ["O", 0.068, 0.218, 0.6137], ["O", 0.9446, 0.867, 0.5968], ["O", 0.2277, 0.3344, 0.4666], ["O", 0.5069, 0.0267, 0.9567], ["O", 0.2418, 0.9441, 0.7689], ["O", 0.9948, 0.6206, 0.6528], ["Si", 0.145, 0.4349, 0.8685], ["O", 0.3151, 0.2099, 0.58], ["O", 0.8424, 0.557, 0.9254], ["O", 0.4121, 0.7852, 0.7541], ["O", 0.016, 0.3986, 0.7497], ["O", 0.6801, 0.6258, 0.9755], ["P", 0.3115, 0.5522, 0.6859], ["O", 0.1244, 0.1308, 0.4386], ["O", 0.1237, 0.6251, 0.9772], ["O", 0.3768, 0.1354, 0.5104], ["O", 0.1296, 0.2153, 0.961], ["O", 0.7436, 0.3094, 0.4909], ["O", 0.8036, 0.374, 0.7138], ["O", 0.6706, 0.1891, 0.9255], ["O", 0.6861, 0.4551, 0.5542], ["O", 0.3047, 0.1627, 0.7573], ["O", 0.5066, 0.79, 0.9543], ["O", 0.5803, 0.0756, 0.533], ["O", 0.4181, 0.8966, 0.8963], ["O", 0.8612, 0.4515, 0.805], ["O", 0.9061, 0.2314, 0.8172], ["Si", 0.4345, 0.908, 0.9444], ["O", 0.4582, 0.0111, 0.7766], ["O", 0.8824, 0.757, 0.9657], ["O", 0.6313, 0.965, 0.7054], ["Si", 0.7544, 0.074, 0.9137], ["Si", 0.6246, 0.8391, 0.6845], ["O", 0.3393, 0.8079, 0.605], ["O", 0.2105, 0.5382, 0.5924], ["O", 0.0158, 0.8231, 0.792], ["O", 0.5247, 0.2955, 0.9654], ["O", 0.3044, 0.6854, 0.5458], ["O", 0.5571, 0.1445, 0.4578], ["O", 0.4809, 0.1292, 0.7151], ["P", 0.3832, 0.179, 0.6177], ["O", 0.5715, 0.3612, 0.6991], ["O", 0.6859, 0.1906, 0.7378], ["O", 0.2061, 0.4803, 0.6847], ["O", 0.2611, 0.5103, 0.8591], ["O", 0.6752, 0.1505, 0.6629], ["P", 0.9829, 0.3023, 0.6294], ["O", 0.6249, 0.4029, 0.9112], ["O", 0.8737, 0.8719, 0.4417], ["P", 0.2224, 0.2861, 0.9374], ["O", 0.3617, 0.5708, 0.7292], ["P", 0.2984, 0.554, 0.5602], ["O", 0.6871, 0.9734, 0.8888], ["Si", 0.3513, 0.6588, 0.7671], ["Si", 0.6738, 0.5274, 0.595], ["Si", 0.4528, 0.8017, 0.863], ["O", 0.7061, 0.8246, 0.6446], ["P", 0.6419, 0.3097, 0.9446], ["O", 0.0509, 0.5064, 0.8951], ["P", 0.6306, 0.6435, 0.4809], ["O", 0.303, 0.912, 0.6758], ["O", 0.0242, 0.9737, 0.4763], ["Si", 0.8835, 0.8772, 0.798], ["O", 0.6141, 0.4377, 0.6269], ["O", 0.3832, 0.4882, 0.4618], ["Si", 0.6128, 0.4022, 0.8628], ["O", 0.086, 0.401, 0.8257], ["O", 0.8033, 0.8346, 0.7605], ["O", 0.4364, 0.2871, 0.6381], ["O", 0.3111, 0.7514, 0.4636], ["O", 0.8483, 0.2597, 0.6248]]}, "definitions": "The barrier for holes is the channel's valence edge less the insulator's, and that for electrons is the insulator's conduction edge less the channel's. By our own rule, the glass's valence edge passes over one filled level for every 20 anions, which in oxides usually puts it 0.2 to 0.7 eV under the highest, and with nitrogen can put it further. Its conduction edge passes over up to as many empty levels that are spread over fewer than ten atoms.", "run_times": ["r²SCAN and HSE06 on the channel's crystal in our DFT code (8 atoms): 46 s on 16 vCPUs (Intel Xeon).", "melt, quench and vibrations of the glass with PET-MAD, 6 runs (124 atoms): 1,257 to 6,115 s each on 4 vCPUs (AMD EPYC, Intel Xeon).", "r²SCAN relaxation of the glass in our DFT code, 6 runs (124 atoms): 129 to 330 s each on 16 vCPUs (AMD EPYC, Intel Xeon).", "levels of the glass in our DFT code, once with HSE06 and twice with dielectric-dependent PBE0, 6 runs (124 atoms): 301 to 378 s each on 16 vCPUs (AMD EPYC).", "melt and quench of the insulator on the channel with PET-MAD, 10 runs (255 atoms): 1,343 to 5,840 s each on 16 vCPUs (AMD EPYC).", "r²SCAN relaxation of the stack in our DFT code, 10 runs (255 atoms): 295 to 1,275 s each on 16 vCPUs (AMD EPYC, Intel Xeon)."]}